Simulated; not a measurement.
{"formula": "La2AgCuO2S2", "space_group": "P-4m2", "property": "infrared spectrum", "method": {"name": "r²SCAN, from the harmonic vibrations at Γ and the Born charges", "program": "dft", "known_error": "In our tests of r²SCAN on 200 measured infrared and Raman lines of 41 crystals, half of the frequencies were within 1.6% and nine in ten within 7%, soft ones worst, but no intensity was compared with a measurement."}, "notes": ["By symmetry, the optical modes are 2A1, seen in Raman spectra alone; and 5B2 + 7E, seen in both Raman and infrared spectra.", "Only a few kinds of bond are examined in naming a mode's motion, so it may also stretch others.", "The lines are at their harmonic, transverse frequencies, and a negative one is imaginary. Stability away from Γ wasn't calculated. Intensities are areas, averaged over directions and for a mole of the formula as it's written. A relative one has the largest as 100, and is null where symmetry forbids the line. Brackets give the direction of the field that is absorbed. Only the main shares of the kinetic energy are given.", "The remaining notes are on the crystal's structure and ground state.", "r²SCAN binds monovalent Cu in oxides too weakly against divalent Cu and the metal, by about 0.1 eV for each Cu atom in our test against measurement. So it makes Cu₂O unstable against CuO and Cu, though the real one is stable.", "r²SCAN puts Cu's and Ag's filled d levels too high, so such a compound's gap is typically 0.6 to 1.1 eV too narrow, and can close."], "caution": "Some of these results are doubtful; see the notes after them.", "values": {"infrared_active_lines": 12, "strongest_line_cm-1": null, "as_calculated_for_the_unstable_structure": {"strongest_line_cm-1": 306, "its_intensity_km_per_mol": 2534, "total_intensity_km_per_mol": 5664, "highest_polar_longitudinal_frequency_cm-1": 549, "lines": [{"frequency_cm-1": -60, "symmetry": "E (⊥ c)", "relative_intensity": 13, "raman_active": true, "kinetic_energy": "S 39%, Cu 27%, Ag 23%"}, {"frequency_cm-1": 23, "symmetry": "B2 (∥ c)", "relative_intensity": 2, "raman_active": true, "kinetic_energy": "Cu 77%, Ag 19%"}, {"frequency_cm-1": 82, "symmetry": "E (⊥ c)", "relative_intensity": 21, "raman_active": true, "kinetic_energy": "S 52%, La 32%"}, {"frequency_cm-1": 83, "symmetry": "E (⊥ c)", "relative_intensity": 2, "raman_active": true, "kinetic_energy": "Cu 50%, Ag 41%"}, {"frequency_cm-1": 93, "symmetry": "B2 (∥ c)", "relative_intensity": 2, "raman_active": true, "kinetic_energy": "Ag 42%, La 39%"}, {"frequency_cm-1": 118, "symmetry": "E (⊥ c)", "relative_intensity": 0, "raman_active": true, "kinetic_energy": "La 98%"}, {"frequency_cm-1": 177, "symmetry": "B2 (∥ c)", "relative_intensity": 21, "raman_active": true, "kinetic_energy": "S 75%, Ag 19%"}, {"frequency_cm-1": 194, "symmetry": "A1", "relative_intensity": null, "raman_active": true, "kinetic_energy": "La 93%"}, {"frequency_cm-1": 227, "symmetry": "E (⊥ c)", "relative_intensity": 12, "raman_active": true, "kinetic_energy": "S 88%"}, {"frequency_cm-1": 267, "symmetry": "A1", "relative_intensity": null, "raman_active": true, "kinetic_energy": "S 93%"}, {"frequency_cm-1": 306, "symmetry": "E (⊥ c)", "relative_intensity": 100, "raman_active": true, "kinetic_energy": "O 91%", "motion": "stretches La–O"}, {"frequency_cm-1": 306, "symmetry": "B2 (∥ c)", "relative_intensity": 0, "raman_active": true, "kinetic_energy": "O 100%", "motion": "stretches La–O"}, {"frequency_cm-1": 444, "symmetry": "E (⊥ c)", "relative_intensity": 0, "raman_active": true, "kinetic_energy": "O 100%", "motion": "stretches La–O"}, {"frequency_cm-1": 464, "symmetry": "B2 (∥ c)", "relative_intensity": 50, "raman_active": true, "kinetic_energy": "O 89%", "motion": "stretches La–O"}]}}, "structure": {"cell": {"a": 4.03, "c": 8.827}, "sites": [["Ag", "1a", 0, 0, 0], ["La", "2g", 0, 0.5, 0.3586], ["Cu", "1b", 0.5, 0.5, 0], ["O", "1c", 0.5, 0.5, 0.5], ["O", "1d", 0, 0, 0.5], ["S", "2g", 0, 0.5, 0.8224]], "relaxed_in": "r²SCAN", "starting_structure": "a calculated one from the Open Quantum Materials Database"}, "ground_state": {"method": "r²SCAN", "program": "dft", "energy_above_hull_meV_per_atom": 33, "magnetic_order": "none"}, "notes_on_the_results": {"notes": ["No line or strength counts as a value, since the structure is unstable.", "The Born charges, as means over directions and each element's atoms, are 0.84 for Ag, 4.61 for La, 0.99 for Cu, −3.17 for O and −2.35 for S. A line's dipole needn't follow from the mean Born charges, since their principal values run from 0.64 to 1.16 for Cu.", "An imaginary frequency means that in r²SCAN the crystal would distort along that vibration. Moving the atoms along the vibration at 60i cm⁻¹ would lower the space group to Pm or C2, or further, depending on how its components are combined."]}, "run_times": {"this_property": ["r²SCAN DFPT Γ-point phonons, permittivity and Born charges with their ground state (8 atoms, 100 k-points, further k-points of its own for the field's response): 30 s on 16 vCPUs (AMD EPYC)."]}}